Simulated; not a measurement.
{"guest": "Br", "face": "Cu(100)", "about": "Br in place of Cu, from the face inwards. That bears on whether it gathers at the face of a growing film of Cu, or is buried in it.", "method": "Plane-wave PAW DFT in VASP 6.6.1, with its usual datasets at 450 eV. rev-vdW-DF2 made the structures, from the proposals of the learned potential PET-MAD. RPBE, BEEF-vdW and r²SCAN+rVV10 are single points on those, with all lengths scaled to each one's own lattice. The face is an ideal one, in a small cell with no other defect, and energies are electronic unless they say otherwise. The slab is Cu63, 10.8 Å thick with its lowest 18 atoms held, in a cell of 0.59 nm² by 24.3 Å. Its k-mesh is 3×3 for structures and 7×7 for energies, which are extrapolated from a Gaussian smearing of 0.2 eV, and have a dipole correction. The slab's runs have no spin, and each state was tested for a magnet from one start in rev-vdW-DF2. Against rev-vdW-DF2's, lengths are +2.0% in RPBE, +1.6% in BEEF-vdW, -1.0% in r²SCAN+rVV10. The guest is counted from HBr less ½ H2, in the gas, and the atom that it replaces from solid Cu.", "search": "One Cu atom was replaced in each of 4 of its planes. At each site, PET-MAD relaxed 32 starts up to 1.5 Å off the site, and DFT the lowest one or two that stayed within 2.4 Å of it and left the other atoms on theirs. Any structure in which whole planes of the film had slid was set aside, even if lower, since these values are for the unfaulted film. The guest may be lower between the atoms, on top of the face, or where a neighbour has filled the site, none of which is sought here, and nor is any barrier.", "known_errors": ["Our check against measurements, mostly quoted ones, had only lone atoms in pure metals, with no halogen and only two on a lattice site. It added the interstitials' zero-point energies. For the deepest H's energy against the enthalpy of solution in the bulk, in 14 cases (H), rev-vdW-DF2 was off by a mean 0.11 eV (24% of their mean size), and by 21% in the changes between them, which met our mark. The first figure is 42% in RPBE, 52% in BEEF-vdW and 23% in r²SCAN+rVV10. For the face's state against the deepest, beside the enthalpy of segregation, in 15 cases (C, S, Si and H), rev-vdW-DF2 was off by a mean 0.29 eV (23% of their mean size), and by 56% in the changes between them, which missed our mark. The first figure is 25% in RPBE, 25% in BEEF-vdW and 30% in r²SCAN+rVV10. Those on a lattice site were off by 0.70 eV (50%) and 0.75 eV (79%), against measurements that we had marked beforehand as weak.", "In random samples, the differences between a case's states and tops moved by a mean 0.01 eV (1% of their mean size) and at most 0.10 eV, in 174 cases, with two more k-points each way in rev-vdW-DF2. Lone atoms' formation energies then moved by a mean 0.01 eV (1% of their mean size) and at most 0.14 eV, in 171 cases. The Bader charges' grid wasn't tested.", "Our DFT code, a second code with its own datasets, differed on the energies between states and tops by a mean 0.02 eV (1% of their mean size) and at most 0.14 eV, in 122 cases, and in r²SCAN+rVV10 by a mean 0.02 eV (1% of their mean size) and at most 0.15 eV, in 122 cases. It didn't repeat the formation energies.", "On lattice sites, a larger slab moved those differences in rev-vdW-DF2 by a mean 0.11 eV (13% of their mean size) and at most 0.53 eV, in 18 cases, and the formation energies by a mean 0.09 eV (5% of their mean size) and at most 0.59 eV, in 20 cases.", "Between the atoms, a larger slab moved those differences in rev-vdW-DF2 by a mean 0.08 eV (4% of their mean size) and at most 0.37 eV, in 9 cases, and the formation energies by a mean 0.05 eV (4% of their mean size) and at most 0.20 eV, in 9 cases.", "With three times the starts, on the same potential, 1 of 119 states and 1 of 15 tops were new or over 0.05 eV lower."], "sites": [{"site_under_the_outermost_atoms_Å": 0.0, "outcome": "No minimum was found with the guest on that site. DFT's starts ended 2 with the guest over 2.4 Å from the site."}, {"site_under_the_outermost_atoms_Å": 1.8, "the_guest_lies": "in the site", "formation_energy_eV": {"rev-vdW-DF2": 2.18, "RPBE": 2.69, "BEEF-vdW": 2.28, "r²SCAN+rVV10": 2.58, "range": "0.51 eV, 21% of their mean size", "signs": "agree"}, "energy_over_that_at_5.4_Å_eV": {"rev-vdW-DF2": 0.11, "RPBE": 0.14, "BEEF-vdW": 0.12, "r²SCAN+rVV10": 0.11, "range": "0.03 eV, 25% of their mean size", "signs": "agree"}, "in_rev-vdW-DF2": {"move_off_the_site_Å": 0.15, "height_over_the_clean_face's_outermost_atoms_Å": -1.6, "nearest_neighbours_Å": {"Cu": [2.61, 2.61, 2.61, 2.61, 2.67, 2.67, 2.67, 2.67, 2.7, 2.7, 2.7, 2.7]}, "bader_charge_e": -0.38, "largest_move_of_a_film_atom_Å": 0.28, "it_and_its_neighbours_Å": "Br 0.00 0.00 -1.60; Cu 0.00 2.61 -1.66; Cu 2.61 0.00 -1.66; Cu -2.61 0.00 -1.66; Cu 0.00 -2.61 -1.66; Cu -1.37 1.37 0.24; Cu 1.37 1.37 0.24; Cu -1.37 -1.37 0.24; Cu 1.37 -1.37 0.24; Cu 1.32 -1.31 -3.56; Cu -1.32 -1.31 -3.56; Cu 1.32 1.32 -3.56; Cu -1.32 1.32 -3.56"}}, {"site_under_the_outermost_atoms_Å": 3.6, "the_guest_lies": "in the site", "formation_energy_eV": {"rev-vdW-DF2": 2.17, "RPBE": 2.66, "BEEF-vdW": 2.25, "r²SCAN+rVV10": 2.59, "range": "0.49 eV, 20% of their mean size", "signs": "agree"}, "energy_over_that_at_5.4_Å_eV": {"rev-vdW-DF2": 0.09, "RPBE": 0.1, "BEEF-vdW": 0.09, "r²SCAN+rVV10": 0.13, "range": "0.04 eV, 39% of their mean size", "signs": "agree"}, "in_rev-vdW-DF2": {"move_off_the_site_Å": 0.01, "height_over_the_clean_face's_outermost_atoms_Å": -3.55, "nearest_neighbours_Å": {"Cu": [2.62, 2.62, 2.62, 2.62, 2.63, 2.63, 2.63, 2.63, 2.73, 2.73, 2.73, 2.74]}, "bader_charge_e": -0.38, "largest_move_of_a_film_atom_Å": 0.21, "it_and_its_neighbours_Å": "Br 0.00 0.00 -3.55; Cu 0.00 -2.62 -3.46; Cu -2.62 0.00 -3.46; Cu 2.62 0.00 -3.46; Cu 0.00 2.62 -3.46; Cu -1.33 -1.33 -5.39; Cu -1.33 1.33 -5.39; Cu 1.33 -1.33 -5.39; Cu 1.33 1.33 -5.39; Cu -1.32 -1.32 -1.55; Cu 1.33 -1.32 -1.55; Cu -1.32 1.33 -1.56; Cu 1.33 1.33 -1.56"}}, {"site_under_the_outermost_atoms_Å": 5.4, "the_guest_lies": "in the site", "formation_energy_eV": {"rev-vdW-DF2": 2.07, "RPBE": 2.56, "BEEF-vdW": 2.16, "r²SCAN+rVV10": 2.47, "range": "0.49 eV, 21% of their mean size", "signs": "agree"}, "in_rev-vdW-DF2": {"move_off_the_site_Å": 0.09, "height_over_the_clean_face's_outermost_atoms_Å": -5.26, "nearest_neighbours_Å": {"Cu": [2.61, 2.61, 2.62, 2.62, 2.68, 2.68, 2.68, 2.68, 2.68, 2.68, 2.68, 2.68]}, "bader_charge_e": -0.38, "largest_move_of_a_film_atom_Å": 0.22, "it_and_its_neighbours_Å": "Br 0.00 0.00 -5.26; Cu -2.61 0.00 -5.27; Cu 0.00 2.61 -5.27; Cu 0.00 -2.62 -5.27; Cu 2.62 0.00 -5.27; Cu 1.33 -1.33 -3.35; Cu 1.33 1.33 -3.35; Cu -1.33 -1.33 -3.35; Cu -1.33 1.33 -3.35; Cu -1.32 1.32 -7.19; Cu -1.32 -1.32 -7.19; Cu 1.32 1.32 -7.19; Cu 1.32 -1.32 -7.19"}}], "doubts": ["Some of these results are doubtful; see the notes after them."], "notes_on_the_results": {"doubts": ["The state at 1.8 Å isn't the lowest that was found. A structure with the guest over 2.4 Å from the site lies 2.86 eV lower, in rev-vdW-DF2 on the structures' mesh, and such structures weren't sought for themselves."]}, "run_times": ["rev-vdW-DF2 single points on a crystal at several volumes in VASP (1 atoms): 406 s on 16 vCPUs (AMD EPYC).", "RPBE single points on a crystal at several volumes in VASP (1 atoms): 24 s on 16 vCPUs (AMD EPYC).", "BEEF-vdW single points on a crystal at several volumes in VASP (1 atoms): 333 s on 16 vCPUs (AMD EPYC).", "r²SCAN+rVV10 single points on a crystal at several volumes in VASP (1 atoms): 81 s on 16 vCPUs (AMD EPYC).", "a search with the learned potential PET-MAD, 5 runs (63 atoms): 60 to 77 s each on 16 vCPUs (AMD EPYC, Intel Xeon).", "rev-vdW-DF2 relaxation of a slab in VASP, with the learned potential PET-MAD choosing the steps, 9 runs (63 atoms): 644 to 2,520 s each on 16 vCPUs (AMD EPYC, Intel Xeon).", "rev-vdW-DF2 single point on a slab in VASP, with Bader's charges by critic2, 4 runs (63 atoms): 1,488 to 2,015 s each on 16 vCPUs (AMD EPYC).", "RPBE, BEEF-vdW and r²SCAN+rVV10 single points on a slab in VASP, 4 runs (63 atoms): 5,183 to 10,776 s each on 16 vCPUs (AMD EPYC, Intel Xeon).", "rev-vdW-DF2 test for spin in VASP, 4 runs (63 atoms): 1,678 to 2,239 s each on 16 vCPUs (AMD EPYC, Intel Xeon).", "rev-vdW-DF2 relaxation of a molecule, and its single points in four functionals, in VASP, 2 runs (2 atoms): 132 to 145 s each on 16 vCPUs (AMD EPYC)."]}